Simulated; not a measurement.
{"material": "amorphous Si₁₆Se₇₃Te₁₁", "nominal_atomic_percent": {"Se": 73.0, "Si": 16.0, "Te": 11.0}, "how_its_cells_were_made": "A learned potential (a NEP) cooled 6 melts of about 100 atoms (starting temperature 1200 K) at 0.7 K/ps, under 0.3 GPa, and another, PET-MAD, annealed them. VASP, in r²SCAN+rVV10 without spin, then relaxed each glass's atoms and volume at 0 K. The melts were cooled under a load, which was chosen to bring six trial glasses near their measured densities. So fast a quench leaves more disorder than a real glass has, and the composition may really crystallise or unmix.", "cells": 6, "density": {"method": "The volume that VASP's r²SCAN+rVV10 gave after the learned potential's quench.", "known_error": "It was about 4% under the measured density in 32 chalcogenide glasses and films.", "g_per_cm3": 4.08}, "thermal_conductivity": {"method": "Calculated by the harmonic theory of Allen and Feldman, in r²SCAN+rVV10 without spin, by our plane-wave PAW DFT code. That relaxed each cell's atoms again at its volume, to 0.003 eV/Å, and found its force constants by perturbation theory, at 300 eV and Γ. They were interpolated to 4×4×4 wavevectors, with the long-ranged forces of the Born charges. Those forces are left out in cells 2, 3, 4 and 5, where the filled and empty levels at that k-point, which may be a defect's, lie within 0.5 eV, and the levels there are smeared by 0.05 eV. A mode's diffusivity sums its couplings to the others by the heat flux, and we gave that sum's delta function a Gaussian's standard deviation of 0.38 to 0.39 meV, which is four spacings of the lower half of the modes. The modes have Bose–Einstein statistics, and the structure is frozen at every temperature. Anharmonicity, the long free paths of sound waves, any electrons' heat and a film's interfaces are left out.", "known_error": "It usually reads low, and it failed its check on changes. For about 35 chalcogenide glasses and films at room temperature, it gave a median of about 0.75 of the measured value, and 0.6 to 1.15 for eight in ten. Most bulk selenides read about 0.7, as did Ge₂Sb₂Te₅, the best-measured film, while one laboratory's films and two Te-rich glasses mostly read high. It followed the changes among bulk Ge–Ga–Se glasses, but among like tellurides it did worse than assuming none. Other temperatures are unchecked, and many such glasses soften or crystallise below 600 K.", "numerical_tests": "In tests on about ten chalcogenide cells, another k-point moved the value at 300 K by up to 4%, and the recommended 500 eV by about 1% at most. Leaving out the Born charges' forces lowered it by 2 to 6%. VASP's force constants, with our own sum, gave 7% more in one cell. Twice the atoms moved GeSe₂'s by −1 ± 3%.", "cautions": ["Some of these results are doubtful; see the notes after them."], "at_300_k_w_per_m_k": 0.13, "its_standard_error_over_the_cells": 0.003, "by_cell_at_300_k_w_per_m_k": {"1": 0.134, "2": 0.129, "3": 0.132, "4": 0.12, "5": 0.128, "6": 0.138}, "thermal_diffusivity_at_300_k_mm2_per_s": 0.105, "by_temperature_w_per_m_k": {"100 K": 0.12, "150 K": 0.125, "200 K": 0.128, "250 K": 0.129, "300 K": 0.13, "400 K": 0.131, "500 K": 0.131, "600 K": 0.132}, "notes_on_the_results": {"cautions": ["In cell 6, some interpolated modes away from Γ are imaginary, and are left out."]}}, "minimum_thermal_conductivity": {"method": "Cahill and Pohl's formula, for comparison, with the speeds of sound from Voigt's averages of VASP's r²SCAN+rVV10 elastic constants. For those a learned potential proposed how the ions follow a strain.", "known_error": "It reads high. For about 35 chalcogenides, the value at 300 K was a median 1.3 times the measured one, and 1.1 to 2.1 for eight in ten. Such cells' Young's moduli average about 14% under the measured ones, so the speeds are probably a little low.", "longitudinal_and_transverse_speeds_km_per_s": [2.16, 1.15], "at_300_k_w_per_m_k": 0.25, "at_high_temperature_w_per_m_k": 0.25}, "thermodynamics": {"method": "Our harmonic sums over the same r²SCAN+rVV10 modes of our DFT code, at constant volume.", "known_error": "They weren't checked against measurements. They leave out anharmonicity, expansion, the glass transition and the configurational entropy.", "heat_capacity_j_per_g_k": {"100 K": 0.217, "150 K": 0.258, "200 K": 0.281, "250 K": 0.295, "300 K": 0.303, "400 K": 0.313, "500 K": 0.318, "600 K": 0.321}, "vibrational_entropy_at_300_k_j_per_k_and_mole_of_atoms": 40.8, "zero_point_energy_mev_per_atom": 30.6}, "vibrations": {"method": "Our sums over the same harmonic r²SCAN+rVV10 modes and Allen–Feldman diffusivities of our DFT code, with the cells pooled. A participation ratio is 1 where all atoms share a mode's energy equally.", "known_error": "They weren't checked against measurements. In four cells of various glasses, VASP's wavenumbers agreed within about 5 cm⁻¹ (root mean square). So small a cell describes the lowest band poorly, and overstates a localised mode's participation ratio.", "columns": ["per cent of the modes", "their mean diffusivity in mm²/s", "per cent of the conductivity at 300 K", "their mean participation ratio at Γ", "per cent of the infrared intensity at Γ, by the Born charges of cells 1 and 6"], "by_wavenumber_per_cm": {"0 to 50": [18.8, 0.273, 52.6, 0.42, 1.6], "50 to 100": [24.2, 0.139, 34.2, 0.39, 5.6], "100 to 150": [16.6, 0.052, 8.6, 0.26, 4.3], "150 to 200": [6.2, 0.011, 0.7, 0.08, 4.0], "200 to 250": [13.7, 0.012, 1.6, 0.09, 5.3], "250 to 300": [4.6, 0.003, 0.1, 0.04, 1.7], "300 to 350": [1.7, 0.006, 0.1, 0.03, 2.8], "350 to 400": [4.2, 0.019, 0.6, 0.05, 34.7], "400 to 450": [5.5, 0.026, 1.1, 0.06, 28.2], "450 to 500": [4.3, 0.015, 0.4, 0.06, 11.7], "500 to 550": [0.2, 0.0, 0.0, 0.03, 0.0]}}, "run_times": ["r²SCAN+rVV10 relaxation, perturbation theory with a field and Allen–Feldman sums in our DFT code, 2 runs (100 atoms): 1,049 to 1,108 s each on 16 vCPUs (AMD EPYC).", "r²SCAN+rVV10 relaxation, perturbation theory and Allen–Feldman sums in our DFT code, 4 runs (100 atoms): 851 to 1,058 s each on 16 vCPUs (AMD EPYC)."]}